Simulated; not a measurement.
{"material": "amorphous TiO₂", "defect": "H in place of O", "method": "These results are calculated by density functional theory, in the hybrid HSE06 unless a key names another functional. The film is modelled by 6 periodic cells, with no surface, which were chosen from 8 for a low energy and a wide gap. First the learned potential PET-MAD-S 1.6 quenched them from the melt at about 50 K/ps, with springs to keep hot anions from pairing. r²SCAN then aged each by keeping whichever of over 100 local disturbances lowered it, and r²SCAN+rVV10 relaxed it to zero stress. Plain r²SCAN then relaxed its atoms once more. Each site is a random O atom of a cell. The film only relaxes about the defect, and isn't melted or annealed with it, so an impurity that was there during growth may be bonded otherwise. Our plane-wave PAW DFT code relaxed each charge at fixed volume and spin, first in r²SCAN (500 eV) from distorted starts and from the neighbouring charges' structures, and then in HSE06 (450 eV) from the best of those, at Γ. Spin–orbit coupling and zero-point motion are left out. Charged cells have Kumagai and Oba's correction, and vertical levels that of Gake et al., both in our own code, with the film's dielectric constants from perturbation theory in r²SCAN, at Γ in one to three of its cells.", "known_error": "In our tests, mostly on vacancies, H and main-group guests in oxides and nitrides, a site's thermodynamic level in HSE06 moved by 0.05 eV in VASP at the same structures (root mean square), by 0.2 in a cell four times as large, and by 0.2 with 60% more starts, which moved a mean of six sites by 0.1. Most hardly moved, and a few by 1 eV or more. Those starts moved HSE06's vertical levels by 0.4 eV, and formation energies in both HSE06 and r²SCAN by 0.2, apart from two sites in Si₃N₄. Where we compared them, HSE06's gaps of such cells lay from about 1.5 eV under measured ones (SiO₂ and AlN) to about 1 over (Nb₂O₅), so whether a level near an edge is in a real film's gap isn't settled.", "check_against_measurements": "In HSE06, eleven vertical levels in amorphous oxides were 0.9 eV from measured absorption, photoemission and detrapping energies (root mean square), which misses our bar of 0.6, though an absorption also has the attraction that these leave out. The error in a change was 1.2 eV, against 2.1 for predicting none. HSE06's thermodynamic levels in two silicate glasses failed against redox potentials in melts: under 80% of pairs were in order, and changes were worse than predicting none. A melt compensates each charge and these cells don't, and the errors follow the defect's charge, by about 1 eV for each unit.", "definitions": "A level is the Fermi level at which two relaxed charges are equal in energy, whatever barrier lies between them. A vertical level keeps the atoms of its first charge, and has no attraction between electron and hole. Each method's edges are its own highest filled and lowest empty levels of the same cell with nothing added. They can be tail states, and they and the film's own traps can lie on the miscoordinated atoms that a fast quench leaves. U is the level at which a charge gains an electron less that at which it loses one. It is given only at sites where every carrier is on or beside the defect, so its mean needn't be the difference of the mean levels. A carrier counts as spread if under about half of it lies in a sphere of 15 atoms' volume. So small a cell can't hold a shallow, hydrogen-like state. A state with no unpaired electron is spin-restricted. Each method has its own state of each charge, which is the lowest that it found, except that one with a spread carrier has to be 0.7 eV lower to count, and one with a carrier trapped elsewhere 0.5 eV. Charges that weren't tried can be lower, as the film itself can trap further carriers. A bond is any contact within 0.45 Å of the covalent radii's sum that no third atom bridges at over 80°. Formation energies have the Fermi level at the method's own valence edge, and exchange atoms with H₂ molecules and O₂ molecules. They leave out what the glass itself gained, where undoing the defect shows a gain. An atom's spin or share is that in its Voronoi cell.", "charges_tried": ["+1", "0", "−1"], "site": "4 of 6", "place_angstrom": [7.35, 7.69, 8.48], "bonds_of_the_O_that_was_there_in_r2scan": "Ti at 1.88, Ti at 1.90, Ti at 2.15 Å", "the_host_cells_atoms_by_number_of_bonds_in_r2scan": {"O": {"2": 16, "3": 46, "4": 10}, "Ti": {"4": 2, "5": 7, "6": 22, "7": 5}}, "structure_before_relaxing_made_from_the_r2scan_host": {"lattice_angstrom": [[10.589, 0.21, 0.247], [0.209, 10.843, 0.093], [0.248, 0.098, 10.787]], "positions_angstrom": {"O1": [4.36, 4.48, 0.69], "O2": [4.4, 3.55, 3.91], "O3": [6.6, 5.68, 9.8], "O4": [8.26, 1.69, 6.59], "O5": [0.23, 1.23, 9.55], "O6": [7.53, 3.65, 0.26], "O7": [5.27, 7.75, 9.95], "O8": [6.3, 8.4, 4.4], "O9": [2.71, 1.0, 9.96], "O10": [9.65, 1.86, 1.42], "O11": [5.15, 6.38, 3.42], "O12": [9.17, 4.1, 5.79], "O13": [9.73, 1.47, 4.36], "O14": [2.16, 7.64, 7.29], "O15": [6.7, 1.44, 4.33], "O16": [5.92, 8.26, 1.43], "O17": [1.65, 4.91, 0.65], "O18": [1.21, 3.0, 5.16], "O19": [9.97, 8.36, 7.82], "O20": [5.02, 11.01, 8.32], "O21": [1.53, 2.36, 2.55], "O22": [9.52, 4.67, 0.93], "O23": [6.15, 6.33, 6.13], "O24": [5.36, 10.74, 5.59], "O25": [3.48, 8.51, 4.7], "O26": [8.58, 3.46, 3.26], "O27": [1.55, 10.95, 1.4], "O28": [8.72, 2.81, 9.04], "O29": [8.7, 8.13, 2.75], "O30": [2.65, 4.91, 3.05], "O31": [4.94, 8.17, 7.07], "O32": [1.84, 6.01, 9.26], "O33": [10.25, 10.26, 3.14], "O34": [4.23, 5.68, 8.46], "O35": [10.91, 2.48, 7.53], "O36": [5.1, 2.55, 6.89], "O37": [10.17, 9.68, 0.49], "O38": [9.34, 7.13, 9.93], "O39": [0.26, 6.91, 0.8], "O40": [6.67, 3.71, 5.25], "O41": [6.74, 1.2, 0.63], "O42": [2.88, 9.31, 10.65], "O43": [2.73, 1.71, 7.47], "O44": [11.11, 8.79, 5.41], "O45": [5.82, 2.89, 9.52], "O46": [7.45, 5.16, 7.65], "O47": [3.3, 1.69, 4.91], "O48": [8.9, 10.67, 8.82], "O49": [8.42, 9.99, 5.31], "O50": [7.3, 6.3, 1.31], "O51": [4.2, 1.84, 1.37], "O52": [4.95, 10.31, 0.23], "O53": [2.67, 10.22, 6.71], "O54": [0.58, 3.67, 9.79], "O55": [10.02, 5.3, 8.28], "O56": [1.89, 4.13, 7.5], "O57": [6.98, 10.3, 2.7], "O58": [10.8, 6.26, 3.55], "O59": [3.26, 3.32, 9.47], "O60": [7.68, 5.84, 3.73], "O61": [0.97, 5.72, 5.89], "O62": [1.43, 8.18, 2.59], "O63": [10.82, 11.07, 6.74], "O64": [1.62, 10.93, 4.31], "O65": [6.15, 3.85, 2.23], "O66": [8.93, 6.74, 6.02], "O67": [0.88, 9.55, 8.85], "O68": [3.35, 6.85, 1.35], "O69": [3.64, 5.91, 5.79], "O70": [7.95, 9.17, 10.67], "O71": [3.68, 9.83, 2.31], "Ti72": [6.67, 10.25, 0.93], "Ti73": [4.72, 7.19, 5.14], "Ti74": [4.5, 4.93, 2.55], "Ti75": [3.33, 4.97, 10.17], "Ti76": [9.33, 1.34, 7.91], "Ti77": [10.54, 7.0, 5.12], "Ti78": [0.19, 1.1, 2.45], "Ti79": [3.29, 0.39, 0.86], "Ti80": [7.06, 7.41, 10.6], "Ti81": [7.59, 5.26, 5.56], "Ti82": [10.26, 8.7, 2.05], "Ti83": [9.67, 3.01, 10.75], "Ti84": [5.87, 6.61, 8.03], "Ti85": [2.47, 3.14, 3.86], "Ti86": [4.48, 9.92, 6.96], "Ti87": [1.69, 1.22, 5.97], "Ti88": [2.62, 5.83, 7.33], "Ti89": [1.63, 6.22, 1.99], "Ti90": [8.24, 2.57, 4.84], "Ti91": [4.11, 8.37, 0.59], "Ti92": [1.15, 9.03, 7.07], "Ti93": [7.24, 4.03, 9.18], "Ti94": [2.43, 9.41, 3.56], "Ti95": [5.74, 2.72, 0.76], "Ti96": [8.95, 6.79, 8.0], "Ti97": [1.48, 10.5, 10.35], "Ti98": [6.82, 10.24, 4.49], "Ti99": [10.8, 4.31, 6.84], "Ti100": [9.6, 9.2, 9.55], "Ti101": [10.9, 5.87, 10.48], "Ti102": [1.59, 2.42, 8.87], "Ti103": [5.2, 2.29, 5.07], "Ti104": [4.44, 1.93, 8.4], "Ti105": [7.01, 7.44, 2.92], "Ti106": [10.11, 10.49, 5.02], "Ti107": [7.96, 4.62, 2.05], "H108": [7.35, 7.69, 8.48]}}, "gap_in_hse06_ev": 4.23, "gap_in_r2scan_ev": 2.96, "levels": [{"charges": "+1/0", "above_valence_edge_in_hse06_ev": 3.49, "below_conduction_edge_in_hse06_ev": 0.74, "above_valence_edge_in_r2scan_ev": 2.82, "notes_on_hse06": ["Here the spin changes on the atoms beside the H, and hardly on the H itself."]}, {"charges": "0/−1", "above_valence_edge_in_hse06_ev": 3.4, "below_conduction_edge_in_hse06_ev": 0.83, "above_valence_edge_in_r2scan_ev": 2.86, "notes_on_hse06": ["Here a carrier lies mainly on the film's atoms beyond the defect's first neighbours at charge −1, in a trap that the film has anyway or that the defect made."]}, {"charges": "+1/−1", "above_valence_edge_in_hse06_ev": 3.45, "below_conduction_edge_in_hse06_ev": 0.79, "above_valence_edge_in_r2scan_ev": 2.84, "notes_on_hse06": ["Here a carrier lies mainly on the film's atoms beyond the defect's first neighbours at charge −1, in a trap that the film has anyway or that the defect made."]}], "vertical_levels": [{"from_charge": "0", "to_charge": "+1", "above_valence_edge_in_hse06_ev": 2.56, "below_conduction_edge_in_hse06_ev": 1.67}], "states_in_hse06": [{"charge": "+1", "unpaired_electrons": 0, "lowest_of_the_charges_tried_at_fermi_levels": "below 3.45 eV", "formation_energy_in_hse06_ev": 0.34, "formation_energy_in_r2scan_ev": 1.38, "correction_included_in_hse06_ev": -0.02, "bonds_of_the_added_H": "Ti at 1.83, Ti at 1.93 Å", "other_minima": [{"uncorrected_energy_over_this_in_hse06_ev": 0.13, "unpaired_electrons": 0}], "unpaired_electrons_tried_in_either_method": [0], "starts": {"HSE06": 2, "r²SCAN": 8}, "largest_force_ev_per_angstrom": 0.021, "relaxed_positions_of_atoms_that_moved_over_0.15_angstrom": {"O3": [6.66, 5.79, 9.71], "O7": [5.37, 7.81, 9.83], "O38": [8.97, 7.25, 9.86], "O51": [4.16, 1.9, 1.23], "O58": [10.85, 6.5, 3.57], "O62": [1.54, 8.27, 2.54], "O71": [3.66, 10.16, 2.51], "Ti89": [1.76, 6.35, 2.04], "Ti91": [4.18, 8.37, 0.43], "Ti101": [11.17, 5.69, 10.75], "H108": [7.29, 7.67, 8.2]}}, {"charge": "0", "unpaired_electrons": 1, "carriers": "on or beside the defect", "formation_energy_in_hse06_ev": 3.83, "formation_energy_in_r2scan_ev": 4.19, "bonds_of_the_added_H": "Ti at 1.84, Ti at 1.91 Å", "atoms_with_most_spin": [{"atom": "Ti84", "spin": 0.82, "from_the_added_atom_angstrom": 1.8, "bonds": "H at 1.84, O at 1.97, O at 2.04, O at 2.09, O at 2.16, O at 2.24, O at 2.24 Å"}], "other_minima": [{"uncorrected_energy_over_this_in_hse06_ev": -0.18, "unpaired_electrons": 1, "carriers": "some trapped elsewhere in the film"}, {"uncorrected_energy_over_this_in_hse06_ev": -0.14, "unpaired_electrons": 1, "carriers": "some trapped elsewhere in the film"}, {"uncorrected_energy_over_this_in_hse06_ev": 0.3, "unpaired_electrons": 1}], "unpaired_electrons_tried_in_either_method": [1], "starts": {"HSE06": 4, "r²SCAN": 9}, "largest_force_ev_per_angstrom": 0.021, "relaxed_positions_of_atoms_that_moved_over_0.15_angstrom": {"O3": [6.72, 5.76, 9.75], "O38": [9.04, 7.22, 9.89], "O51": [4.17, 1.88, 1.23], "O58": [10.85, 6.46, 3.57], "O71": [3.67, 10.12, 2.47], "Ti89": [1.74, 6.33, 2.04], "Ti91": [4.2, 8.35, 0.46], "Ti101": [11.11, 5.72, 10.74], "H108": [7.36, 7.7, 8.27]}}, {"charge": "−1", "unpaired_electrons": 2, "carriers": "some trapped elsewhere in the film", "lowest_of_the_charges_tried_at_fermi_levels": "above 3.45 eV", "formation_energy_in_hse06_ev": 7.23, "formation_energy_in_r2scan_ev": 7.06, "correction_included_in_hse06_ev": 0.1, "bonds_of_the_added_H": "Ti at 1.89, Ti at 1.94 Å", "atoms_with_most_spin": [{"atom": "Ti87", "spin": 0.87, "from_the_added_atom_angstrom": 7.0, "bonds": "O at 2.01, O at 2.03, O at 2.06, O at 2.14, O at 2.19, O at 2.22, O at 2.27 Å"}, {"atom": "Ti84", "spin": 0.79, "from_the_added_atom_angstrom": 1.9, "bonds": "H at 1.89, O at 1.95, O at 1.99, O at 2.06, O at 2.07, O at 2.12 Å"}], "other_minima": [{"uncorrected_energy_over_this_in_hse06_ev": 0.95, "unpaired_electrons": 0}], "unpaired_electrons_tried_in_either_method": [0, 2], "starts": {"HSE06": 3, "r²SCAN": 14}, "largest_force_ev_per_angstrom": 0.026, "relaxed_positions_of_atoms_that_moved_over_0.15_angstrom": {"O1": [4.44, 4.62, 0.59], "O2": [4.47, 3.69, 3.84], "O3": [7.03, 5.97, 9.47], "O12": [9.35, 4.12, 5.62], "O18": [1.38, 3.04, 5.03], "O19": [9.89, 8.27, 7.95], "O20": [5.12, 11.14, 8.32], "O21": [1.61, 2.22, 2.5], "O36": [5.16, 2.68, 6.81], "O38": [8.92, 7.48, 10.05], "O45": [5.91, 3.05, 9.44], "O46": [7.84, 4.87, 7.54], "O47": [3.49, 1.73, 4.74], "O50": [7.13, 6.29, 1.34], "O54": [0.68, 3.56, 9.91], "O55": [9.97, 5.53, 8.92], "O57": [6.89, 10.42, 2.77], "O61": [0.9, 5.7, 6.03], "O68": [3.4, 6.89, 1.5], "O70": [7.77, 9.42, 10.66], "Ti72": [6.55, 10.36, 1.0], "Ti74": [4.51, 5.06, 2.48], "Ti80": [7.1, 7.55, 10.73], "Ti84": [5.69, 6.92, 8.21], "Ti85": [2.63, 3.05, 3.7], "Ti87": [1.8, 1.07, 5.88], "Ti93": [7.41, 4.05, 9.12], "Ti96": [8.78, 6.66, 8.24], "Ti99": [10.99, 4.09, 6.51], "Ti101": [11.0, 5.74, 10.6], "Ti103": [5.29, 2.45, 5.0], "Ti104": [4.51, 2.05, 8.3], "H108": [7.3, 7.91, 8.19]}}]}